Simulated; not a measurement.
{"material": "amorphous Ti₈₃Si₁₇ oxide", "family": "optical oxide films and glasses", "design": {"base": "Ti", "second": "Si", "second_percent": 17, "third": null, "third_percent": 0, "fourth": null, "fourth_percent": 0}, "nominal_atomic_percent": {"O": 66.67, "Si": 5.67, "Ti": 27.67}, "method": "One cell of this glass, which learned potentials quenched from the melt and DFT then relaxed. One cell's values scatter about the glass's. Springs kept the hot anions from pairing. So fast a quench leaves more disorder than a real glass has, and the composition may really crystallise or unmix. VASP then calculated the cells in r²SCAN+rVV10 at one k-point, without spin. A cell counts as relaxed if no force is over 0.15 eV/Å. A learned potential proposes how the ions follow a strain or a field, and directions in which it slides are pinned. That can leave one cell's modulus a fifth too high. The moduli are Voigt's averages, an upper bound. Neighbours are counted within 1.32 times the cation's usual distance to its three nearest anions, and their means are over the cations. The mean bond length averages each kind of bond's median. The formation energy is from the elements' crystals and molecules, whose runs had their own cutoff and k-meshes, with no correction. The electrons' responses are plain r²SCAN's. The spectrum is of independent electrons on a finer mesh, with the empty bands raised by HSE06's shift. Tauc's line is fitted where α is 30,000 to 200,000 per cm, and no gap is given where it ends well below the cells' lowest transitions. The index is at 633 nm, from ε∞ in a finite field, with that spectrum's dispersion.", "check_against_measurements": {"summary": "Against measurements on dense films and bulk glasses of oxides and oxynitrides, this method's mean error, and its root-mean-square error in a change, were: density 1% low and 5% (45 cases); Young's modulus 18% low and 21% (29 cases); index 1% high and 3% (34 cases); dielectric constant κ 3% low and 37% (76 cases); Tauc gap 13% low and 23% (31 cases, and 1 with no value). Over amorphous materials of all sorts, they were 1% high and 2% for 50 bond lengths, and 1% high and 13% for 53 coordination numbers. No formation energy or thermal conductivity was compared.", "properties": {"density": {"bar": "met", "least_change_taken_as_resolved": "12%"}, "Young's modulus": {"bar": "missed, with an error in a change of 21% (23% among films), against a bar of 11% and 64% for predicting no change", "least_change_taken_as_resolved": "26%"}, "refractive index": {"bar": "missed, with an error in a change of 4.1% among films, against a bar of 3.5% and 19% for predicting no change", "least_change_taken_as_resolved": "7%"}, "dielectric constant κ": {"bar": "missed, with an error in a change of 37% (45% among films), against a bar of 15% and 90% for predicting no change", "least_change_taken_as_resolved": "57%"}, "Tauc gap": {"bar": "missed, with an error in a change of 23%, against a bar of 9% and 39% for predicting no change", "least_change_taken_as_resolved": "26%"}, "mean bond length": {"bar": "missed, with an error in a change of 2.7% among films, against a bar of 2% and 22% for predicting no change", "least_change_taken_as_resolved": "4%"}, "mean coordination number": {"bar": "missed, with an error in a change of 13% (15% among films), against a bar of 10% and 69% for predicting no change", "least_change_taken_as_resolved": "17%"}}}, "atoms_in_the_cell": {"O": 66, "Si": 5, "Ti": 28}, "density_g_per_cm3": 3.606, "youngs_modulus_gpa": 125.676, "mean_coordination": 5.364, "mean_bond_length_angstrom": 1.925, "formation_energy_ev_per_atom": -3.229, "static_dielectric_constant": 21.299, "refractive_index": 2.255, "tauc_gap_ev": 4.152, "bulk_modulus_gpa": 93.513, "shear_modulus_gpa": 49.246, "electronic_dielectric_constant": 4.8, "hse06_gap_between_levels_at_gamma_ev": 4.077, "failures": [], "structure_from_the_learned_potential": {"cubic_cell_side_angstrom": 10.512, "positions_angstrom": {"O": [[6.208, 9.401, 1.464], [0.151, 7.394, 6.815], [1.53, 3.195, 5.088], [8.361, 6.32, 7.783], [2.027, 5.546, 5.804], [9.348, 3.714, 4.509], [10.418, 1.792, 10.388], [6.61, 8.778, 9.407], [1.588, 9.015, 8.262], [0.929, 10.125, 5.994], [7.98, 1.569, 5.613], [3.534, 5.328, 0.233], [5.394, 0.557, 9.889], [5.02, 5.668, 5.868], [5.145, 9.846, 7.509], [3.117, 0.718, 8.513], [8.796, 9.184, 6.696], [10.027, 8.349, 9.359], [2.039, 0.733, 0.214], [7.298, 2.889, 3.119], [8.578, 2.804, 8.461], [7.953, 0.125, 3.185], [6.143, 4.052, 1.243], [5.487, 6.981, 0.473], [10.432, 5.715, 9.391], [8.066, 7.692, 0.832], [8.652, 10.201, 0.076], [2.03, 5.576, 8.212], [1.539, 1.951, 7.101], [1.328, 8.037, 4.312], [7.149, 4.15, 6.734], [6.777, 8.262, 3.731], [0.844, 4.762, 1.113], [10.483, 7.303, 1.66], [4.893, 3.28, 9.701], [3.438, 7.678, 7.046], [10.264, 4.32, 7.268], [7.062, 5.265, 4.209], [3.847, 8.833, 9.759], [5.566, 2.044, 7.221], [7.436, 0.582, 8.283], [4.861, 5.824, 8.399], [1.664, 3.298, 9.206], [5.405, 0.111, 3.649], [1.734, 2.334, 2.515], [9.277, 6.41, 4.858], [4.183, 8.094, 4.386], [0.71, 5.361, 3.514], [8.975, 5.212, 2.428], [2.498, 0.064, 3.707], [0.136, 9.988, 1.675], [10.493, 1.404, 4.227], [4.57, 3.012, 3.658], [9.643, 2.434, 2.201], [3.473, 9.248, 1.605], [4.997, 5.843, 3.123], [7.49, 2.006, 0.343], [3.505, 1.37, 5.453], [4.346, 1.4, 1.5], [3.453, 3.778, 7.118], [1.917, 7.092, 10.207], [10.256, 0.565, 8.337], [2.761, 7.066, 2.276], [6.8, 7.216, 6.128], [8.931, 4.226, 0.037], [6.998, 5.051, 9.215]], "Si": [[8.646, 5.093, 4.071], [6.631, 9.708, 3.027], [6.609, 8.201, 0.418], [0.024, 5.781, 2.058], [6.167, 10.172, 8.704]], "Ti": [[8.596, 7.444, 6.384], [9.642, 8.651, 0.628], [5.645, 6.944, 4.437], [4.041, 1.242, 3.535], [3.577, 5.873, 6.951], [5.41, 5.102, 10.08], [1.53, 1.074, 5.197], [3.455, 9.195, 8.027], [8.559, 1.71, 3.919], [3.807, 2.018, 7.157], [1.438, 3.92, 6.996], [3.699, 10.484, 0.314], [5.616, 2.216, 0.371], [8.985, 4.686, 8.72], [2.822, 8.609, 3.375], [1.817, 4.956, 10.076], [7.356, 2.325, 7.109], [3.461, 7.303, 0.691], [5.791, 4.208, 3.145], [8.23, 3.403, 1.376], [0.758, 6.6, 5.1], [8.797, 1.111, 9.603], [0.578, 1.174, 1.513], [6.486, 5.686, 7.326], [0.826, 7.178, 8.697], [0.611, 3.299, 3.589], [10.471, 9.526, 7.382], [1.34, 1.484, 9.016]]}}, "structure_relaxed_by_dft": {"cubic_cell_side_angstrom": 10.531, "positions_angstrom": {"O": [[6.223, 9.425, 1.468], [0.159, 7.417, 6.824], [1.545, 3.204, 5.092], [8.388, 6.318, 7.791], [2.027, 5.554, 5.815], [9.367, 3.727, 4.513], [10.435, 1.82, 10.389], [6.628, 8.807, 9.425], [1.588, 9.029, 8.302], [0.973, 10.141, 6.033], [7.956, 1.586, 5.621], [3.544, 5.373, 0.199], [5.395, 0.568, 9.905], [5.019, 5.695, 5.871], [5.15, 9.861, 7.527], [3.109, 0.718, 8.494], [8.816, 9.197, 6.749], [10.047, 8.354, 9.38], [2.04, 0.733, 0.192], [7.317, 2.897, 3.119], [8.561, 2.817, 8.486], [7.967, 0.123, 3.201], [6.167, 4.068, 1.245], [5.497, 7.011, 0.467], [10.457, 5.731, 9.419], [8.089, 7.705, 0.824], [8.68, 10.221, 0.073], [2.028, 5.594, 8.233], [1.532, 1.965, 7.11], [1.344, 8.048, 4.327], [7.158, 4.161, 6.735], [6.791, 8.272, 3.731], [0.86, 4.781, 1.115], [10.512, 7.324, 1.669], [4.913, 3.298, 9.734], [3.425, 7.676, 7.076], [10.285, 4.311, 7.299], [7.073, 5.273, 4.207], [3.855, 8.861, 9.759], [5.562, 2.058, 7.28], [7.448, 0.588, 8.301], [4.878, 5.811, 8.407], [1.699, 3.301, 9.239], [5.41, 0.101, 3.655], [1.712, 2.301, 2.546], [9.296, 6.419, 4.88], [4.19, 8.093, 4.379], [0.717, 5.373, 3.526], [9.008, 5.222, 2.437], [2.511, 0.055, 3.725], [0.154, 10.005, 1.68], [10.48, 1.421, 4.302], [4.588, 3.004, 3.67], [9.657, 2.41, 2.211], [3.476, 9.278, 1.606], [5.01, 5.848, 3.114], [7.504, 2.01, 0.36], [3.508, 1.385, 5.46], [4.355, 1.393, 1.502], [3.441, 3.791, 7.133], [1.922, 7.132, 10.227], [10.277, 0.562, 8.353], [2.775, 7.082, 2.272], [6.822, 7.217, 6.133], [8.945, 4.217, 0.039], [7.014, 5.086, 9.234]], "Si": [[8.661, 5.111, 4.083], [6.642, 9.724, 3.035], [6.628, 8.227, 0.417], [0.036, 5.798, 2.062], [6.173, 10.198, 8.723]], "Ti": [[8.609, 7.46, 6.407], [9.666, 8.664, 0.624], [5.659, 6.951, 4.433], [4.048, 1.235, 3.526], [3.59, 5.862, 6.969], [5.42, 5.116, 10.107], [1.537, 1.061, 5.194], [3.456, 9.216, 8.017], [8.572, 1.708, 3.937], [3.799, 2.016, 7.161], [1.439, 3.924, 6.985], [3.701, 10.502, 0.307], [5.634, 2.224, 0.384], [9.009, 4.7, 8.757], [2.829, 8.609, 3.369], [1.815, 4.966, 10.08], [7.348, 2.334, 7.128], [3.471, 7.34, 0.67], [5.798, 4.211, 3.149], [8.254, 3.405, 1.396], [0.762, 6.614, 5.116], [8.813, 1.111, 9.611], [0.575, 1.171, 1.489], [6.505, 5.695, 7.342], [0.848, 7.195, 8.708], [0.606, 3.313, 3.61], [10.505, 9.535, 7.405], [1.335, 1.501, 9.022]]}}, "run_times": ["melt and quench on the learned potential PET-MAD-S 1.6 (with VASP's single points, to correct its pressure), 6 runs (99 to 102 atoms): 6,396 to 9,887 s each on 4 vCPUs (AMD EPYC).", "r²SCAN+rVV10 relaxation in VASP, 6 runs (99 to 102 atoms): 809 to 4,167 s each on 16 vCPUs (AMD EPYC, Intel Xeon).", "r²SCAN response to a field in VASP, 4 runs (99 to 102 atoms): 723 to 3,386 s each on 16 vCPUs (AMD EPYC, Intel Xeon).", "r²SCAN+rVV10 force constants in VASP, 4 runs (99 to 102 atoms): 733 to 1,431 s each on 16 vCPUs (AMD EPYC).", "r²SCAN+rVV10 elastic constants in VASP, 6 runs (99 to 102 atoms): 1,679 to 3,418 s each on 16 vCPUs (AMD EPYC).", "HSE06 levels in VASP, 4 runs (99 to 102 atoms): 245 to 322 s each on 16 vCPUs (AMD EPYC, Intel Xeon).", "r²SCAN optical spectrum in VASP, 4 runs (99 to 102 atoms): 316 to 838 s each on 16 vCPUs (AMD EPYC, Intel Xeon).", "r²SCAN response to a field in VASP (again, by damped steps, as the Born charges had missed their sum rule) (102 atoms): 7,454 s on 16 vCPUs (AMD EPYC)."]}